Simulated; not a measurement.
{"formula": "Zn3P2S8", "space_group": "P-4n2", "property": "dielectric response", "method": {"name": "r²SCAN perturbation theory, at 0 K", "program": "dft", "known_error": "In our tests against measurements, in r²SCAN, electronic permittivities of main-group and closed-shell compounds were typically 4% too high (65 crystals), and static ones under 20 were 4% off (85, mostly measured at room temperature)."}, "notes": ["The indices and the reflectance, at normal incidence, hold well below the gap and above the vibrations, and the polarisability is by Clausius and Mossotti's relation. A single permittivity is a mean over directions, and the single index and the reflectance follow from the mean electronic permittivity. The principal indices are listed lowest first, and the birefringence is their spread.", "Tensors have x along a and y in the plane of a and b, and a Born tensor is that of the atom at its site's listed position, with a row for each direction of the field. An element's sites are numbered in the structure's order.", "The listed frequencies are harmonic, at Γ and transverse, with each degenerate set given once. Stability away from Γ wasn't calculated.", "The static permittivity is for a cell that keeps its shape, so it leaves out any part from a piezoelectric strain.", "The remaining notes are on the crystal's structure and ground state.", "The gap in r²SCAN is typically 20 to 30% too narrow, by our tests."], "structure": {"cell": {"a": 7.833, "c": 9.096}, "sites": [["Zn", "2a", 0, 0, 0], ["Zn", "4h", 0, 0.5, 0.0154], ["P", "4f", 0.2423, 0.2577, 0.25], ["S", "8i", 0.0235, 0.7485, 0.8622], ["S", "8i", 0.0312, 0.237, 0.3749]], "relaxed_in": "r²SCAN", "starting_structure": "a measured one from the Crystallography Open Database"}, "values": {"static_permittivity": 8.43, "electronic_permittivity": 5.21, "ionic_permittivity": 3.21, "refractive_index": 2.28, "principal_refractive_indices": [2.27, 2.27, 2.309], "birefringence": 0.039, "reflectance_below_the_gap": 0.153, "electronic_polarisability_Å3_per_formula_unit": 38.9, "static_permittivity_tensor": [[8.03, 0, 0], [0, 8.03, 0], [0, 0, 9.23]], "electronic_permittivity_tensor": [[5.15, 0, 0], [0, 5.15, 0], [0, 0, 5.33]], "born_charges_e": [{"site": "Zn1", "mean": 2.03, "tensor": [[2.11, -0.47, 0], [0.47, 2.11, 0], [0, 0, 1.88]]}, {"site": "Zn2", "mean": 2.08, "tensor": [[1.94, 0.46, 0], [-0.53, 2.21, 0], [0, 0, 2.08]]}, {"site": "P", "mean": 2.96, "tensor": [[2.86, -0.33, 0.13], [-0.33, 2.86, 0.13], [0.01, 0.01, 3.16]]}, {"site": "S1", "mean": -1.65, "tensor": [[-1.68, -0.04, 0.72], [-0.07, -1.68, 0], [0.82, 0.03, -1.59]]}, {"site": "S2", "mean": -1.37, "tensor": [[-1.51, 0.36, 0.52], [0.33, -1.11, -0.4], [0.62, -0.37, -1.5]]}], "infrared_active_frequencies_cm-1": [70, 77, 87, 90, 93, 97, 102, 103, 122, 130, 141, 199, 221, 237, 240, 263, 263, 276, 281, 324, 336, 342, 349, 414, 467, 477, 539, 608, 621], "permittivity_that_each_adds": [0.01, 0.06, 0.04, 0.47, 0.38, 0.34, 0.02, 0.07, 0.02, 0.08, 0.0, 0.01, 0.47, 0.19, 0.0, 0.0, 0.0, 0.01, 0.1, 0.23, 0.04, 0.0, 0.05, 0.0, 0.22, 0.11, 0.2, 0.04, 0.04], "other_optical_frequencies_cm-1": [72, 91, 98, 104, 107, 118, 132, 133, 199, 207, 213, 224, 232, 240, 274, 309, 316, 340, 342, 348, 410, 413, 494, 547, 554, 610], "highest_polar_longitudinal_frequency_cm-1": 629}, "ground_state": {"method": "r²SCAN", "program": "dft", "energy_above_hull_meV_per_atom": 0, "magnetic_order": "none"}, "notes_on_the_results": {"notes": ["Of the 3.21 that the ions add to the mean permittivity, 0.47 comes from the vibration at 90 cm⁻¹ (kinetic energy 59% S and 40% Zn), 0.47 from that at 221 cm⁻¹ (59% S and 38% Zn) and 0.38 from that at 93 cm⁻¹ (60% Zn and 35% S). The polar vibrations' mean frequency, weighted by what each adds and taken over inverse squares, is 133 cm⁻¹. That leaves out those under 87 cm⁻¹, which together add only 0.06.", "The lowest optical vibration's kinetic energy is 70% Zn and 30% S, and the highest one's 65% P and 35% S."]}, "run_times": {"this_property": ["r²SCAN DFPT Γ-point phonons, permittivity and Born charges with their ground state (26 atoms, 36 k-points, further k-points of its own for the field's response): 1.7 min on 16 vCPUs (AMD EPYC)."]}}